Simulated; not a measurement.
{"formula": "CrPd4Au", "space_group": "C2/m", "property": "Bader charges", "method": {"name": "r²SCAN, with Bader's analysis of the density", "program": "our DFT code", "known_error": "In our tests on over 100 crystals, our DFT code's and VASP's mean charges of an element differed by 0.01 e in the median, and by about 0.3 e at most, in perchlorates, where our DFT code's match a calculation with all the electrons."}, "notes": ["Sites are numbered by element in the order of the structure's list, and are given only where an element's atoms differ by 0.05 e or more.", "A Bader charge is not an oxidation state: in a salt it's usually smaller, and in an alloy it also counts how the atoms share the space.", "Our own script averages the atoms' charges, and gives any maximum of the density on a bond between two like atoms of a non-metal or metalloid to those atoms.", "Electrons between the atoms, as in an electride, count as an atom's unless the density has a maximum there.", "The values leave out spin–orbit coupling.", "The remaining notes are on the crystal's structure and ground state.", "r²SCAN puts the magnetic metals Cr, Fe and Co too low in energy beside many of their compounds, so one that has been made can seem unstable, most of all where that element is among its competing phases.", "r²SCAN can give a metal moments that are too large, or that the real one lacks, and can choose the wrong order."], "structure": {"cell": {"a": 4.805, "b": 8.383, "c": 4.797, "beta": 108.63}, "sites": [["Cr", "2a", 0, 0, 0], ["Pd", "4g", 0, 0.3329, 0], ["Pd", "4h", 0, 0.1648, 0.5], ["Au", "2d", 0, 0.5, 0.5]], "relaxed_in": "r²SCAN", "starting_structure": "a calculated one from the Alexandria database"}, "values": {"mean_charges_e": {"Cr": 1.03, "Pd": -0.18, "Au": -0.31}, "charges_of_unlike_sites_e": {"Pd1": -0.23, "Pd2": -0.13}, "mean_basin_volumes_Å3": {"Cr": 10.9, "Pd": 15.8, "Au": 17.5}}, "ground_state": {"method": "r²SCAN", "program": "our DFT code", "energy_above_hull_meV_per_atom": 22, "magnetic_order": "antiferromagnetic"}, "run_times": {"this_property": ["Our DFT code, r²SCAN single point with Bader charges (12 atoms, 512 k-points, spin-polarised): 37 s on 16 vCPUs (AMD EPYC)."]}}